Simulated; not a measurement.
{"formula": "Ac2BiIrO8", "space_group": "P-1", "property": "magnetic ground state among collinear orders", "method": {"name": "r²SCAN", "program": "dft", "known_error": "On insulators without a U in our tests, it told rightly whether a magnet has a net moment or is an antiferromagnet in 124 of 135, missed measured ordered moments by 0.4 μB on average, and gave an order to 9 of 22 that really have none."}, "notes": ["The moments are spins alone, and a site's is that within a sphere whose radius is about 0.4 of its atom's shortest bond. That holds only a third to three quarters of a 4d or 5d ion's spin.", "A label such as O1 counts that element's sites, in the structure's order.", "The values with spin–orbit coupling rest on a further run, with no atom moved and the spins started along c. All the others leave it out.", "The magnetic orders were compared without spin–orbit coupling, which is strong on Ir, and can change which is lowest."], "caution": "Some of these results are doubtful; see the notes after them.", "structure": {"cell": {"a": 5.391, "b": 6.284, "c": 6.442, "alpha": 75.87, "beta": 75.69, "gamma": 70.29}, "sites": [["Bi", "1a", 0, 0, 0], ["Ac", "2i", 0.3831, 0.3525, 0.3096], ["Ir", "1b", 0, 0, 0.5], ["O", "2i", 0.2141, 0.0669, 0.2082], ["O", "2i", 0.2016, 0.6811, 0.5297], ["O", "2i", 0.2298, 0.06, 0.6647], ["O", "2i", 0.2557, 0.6692, 0.0175]], "relaxed_in": "r²SCAN", "starting_structure": "a calculated one from the Alexandria database"}, "values": {"magnetic_order": "antiferromagnetic", "kind_of_order_is_decided_in_this_method": true, "net_moment_μB_per_formula_unit": 0.0, "site_moments_μB": {"Ir": [0.81, -0.81], "O1": [0.06, -0.06], "O2": [0.23, -0.23], "O3": [0.05, -0.05]}, "with_spin_orbit": {"sizes_of_spin_moments_μB": {"Ir": 0.76, "O": {"from": 0.0, "to": 0.22}}}, "without_it_on_the_same_k_points": {"sizes_of_spin_moments_μB": {"Ir": 0.81, "O": {"from": 0.0, "to": 0.23}}}, "list_of_orders": [{"order": "the ground state's order (spins opposed in all of the Ir–Ir pairs at 5.39 Å, all at 6.28 Å and all at 6.44 Å)", "energy_meV_per_magnetic_atom": -6.0}, {"order": "spins opposed in none of the Ir–Ir pairs at 5.39 Å, all at 6.28 Å and all at 6.44 Å", "energy_meV_per_magnetic_atom": -5.4}, {"order": "spins opposed in all of the Ir–Ir pairs at 5.39 Å, none at 6.28 Å and all at 6.44 Å", "energy_meV_per_magnetic_atom": -5.3}, {"order": "spins opposed in all of the Ir–Ir pairs at 5.39 Å, all at 6.28 Å and none at 6.44 Å", "energy_meV_per_magnetic_atom": -4.2}, {"order": "parallel spins", "energy_meV_per_magnetic_atom": 0}]}, "ground_state": {"method": "r²SCAN", "program": "dft", "energy_above_hull_meV_per_atom": 8}, "notes_on_the_results": {"notes": ["By their coarse meshes of k-points, the list's energies can be several meV off.", "Spins are opposed in all of the Ir–Ir pairs at 5.39 Å and in all at 6.28 Å. The spins form alternating (111) layers, 4.3 Å apart.", "This is the lowest state found from nine collinear starts. The list's distances and energies, per Ir, are from rougher runs with fewer k-points, on the structure relaxed from parallel spins. With the full k-points, and relaxed only where that promised a gain, this state lies 6.0 meV per Ir below parallel spins. Relaxing this order promised next to no gain, so its structure is the one to which the parallel start relaxed. The list leaves out further states, from −3.4 up.", "Without a U, the gap in r²SCAN of a compound with moments on an open d shell can be several times too narrow."]}}